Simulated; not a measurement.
{"material": "Zr₅Ge₃ on GaN(0001)", "family": "contacts to nitride semiconductors", "design": {"semiconductor": "GaN", "face": "(0001)", "contact": "Zr5Ge3"}, "name": "Zr₅Ge₃ on GaN(0001)", "semiconductor": "GaN", "semiconductor_face": "(0001)", "contact": "Zr5Ge3", "contact_structure": "Mn₅Si₃ type", "contact_space_group": "P6_3/mcm", "spin": "none, so any magnetic order is left out", "terminating_element": null, "segregated_element": null, "method": "Periodic cells of alternating semiconductor and contact, each with two interfaces and its own orientation of the contact, which takes the strain. The learned potential PET-MAD chose each cell's endings and arrangement. Our DFT code then relaxed all but the semiconductor's middle in r²SCAN (PAW, 480 eV). A barrier joins r²SCAN's Fermi level to the bulk's HSE06 band edges through the electrostatic potential in that middle, with spin–orbit coupling in the valence edge. It is the named face's, and the interface energy is the mean of that face's and the opposite one's. The interface energy is against the bulk semiconductor and the strained contact, whose strain energy is the learned potential's, at the chemical potentials given, which are in the middle of any range that is left free, and against the pure element for any added atoms. That with no reservoir has each cell at the potentials that favour it least, of those that the two crystals allow. A relaxation has settled once its forces are under 0.12 eV/Å and the next step promises under 0.03 eV, or once they are under 0.35 eV/Å and two steps have gained under 0.03 eV.", "check_against_measurements": {"summary": "This method failed its comparison with measurements on such contacts. Against published electron barriers of 13 contacts on GaN and AlN, it was 1.16 eV off (root mean square), though studies of n-type and p-type layers differ by more than that among themselves. Within one study, the difference between two contacts was 1.00 eV off, which is worse than the 0.42 eV of predicting none. AlGaN₂, BN, most compounds and interface energies are unchecked. That comparison came before the search was made to favour stoichiometric faces, and a rerun of most of its cases was still worse than predicting none. The calculated gaps of GaN and AlN are 3.15 and 5.61 eV, against a measured 3.43 (Liu et al., MRS Proceedings) and 6.02 (Physical Review B 82, 075208, 2010). So these values are this method's, and aren't known to be a real contact's.", "properties": {}}, "notes": ["with one cell, the barrier is that of the arrangement found, and another search could give a different one", "on this polar face the barrier is rough, as the potential's slope in the semiconductor's middle is followed in a straight line to the face", "every interface is clean and at 0 K; the search lets the outer 3 to 4 Å of each crystal mix, which for a reactive metal can take up most or all of the contact, as that may be only 11 Å thick", "the search is short and can miss the lowest arrangement, and the barriers have no image lowering or band bending", "the k-mesh is shifted to leave out the zone's centre, so states at a band's very edge aren't sampled; a negative barrier means that the Fermi level lies in the band, and its size is rough", "VASP supplied the band edges' small steps from the k-mesh to the true extrema, and the spin–orbit shift", "in choosing the cells, any more or less N than a stoichiometric face has was priced at whichever end of the semiconductor's range of chemical potentials favours it least", "the search could add or remove outer atoms, so the element that meets the contact needn't be the one that usually ends this face"], "caution": "Some of these results are doubtful; see the notes after them.", "electron_barrier_eV": 0.8, "hole_barrier_eV": 2.35, "hse06_band_gap_eV": 3.15, "interface_energy_J_per_m2": 0.55, "interface_energy_with_no_reservoir_J_per_m2": 1.01, "values_are": "means over the cells", "cells_without_a_result": 0, "barrier_standard_error_eV": 0.27, "barrier_standard_error_is": "from the 0.27 eV by which such a contact's cells usually scatter", "chemical_potentials_against_the_elements_eV": {"Ga": -0.65, "N": -0.65, "Zr": -0.71, "Ge": -1.18}, "cells": [{"contact_face": "(0001)", "contact_strains_percent": [4.4, 4.4], "area_angstrom2": 61.6, "formula": "Ga56Ge14N61Zr23", "electron_barrier_eV": 0.8, "hole_barrier_eV": 2.35, "interface_energy_J_per_m2": 0.55, "rough_electron_barrier_at_the_opposite_face_eV": 0.83, "k_mesh": [4, 4, 1], "largest_force_eV_per_angstrom": 0.167, "relaxation_settled": true, "thickest_mixed_layer_angstrom": 1.5, "contact_atoms": 37, "contact_atoms_over_3.6_angstrom_from_the_semiconductors": 14, "structure_from_the_learned_potential": {"lattice_angstrom": [[-1.594, 8.284, 0.0], [-6.377, -5.523, 0.0], [-1.302, -0.778, 33.891]], "species": ["Zr", "Zr", "Zr", "Ge", "Ge", "Ge", "N", "Zr", "Zr", "Zr", "Zr", "Zr", "Ge", "Ge", "Ge", "N", "N", "N", "N", "N", "N", "N", "Ga", "Ga", "Ga", "Ga", "Ga", "Ga", "Ga", "N", "N", "N", "N", "N", "N", "N", "Ga", "Ga", "Ga", "Ga", "Ga", "Ga", "Ga", "N", "N", "N", "N", "N", "N", "N", "Ga", "Ga", "Ga", "Ga", "Ga", "Ga", "Ga", "N", "N", "N", "N", "N", "N", "N", "Ga", "Ga", "Ga", "Ga", "Ga", "Ga", "Ga", "N", "N", "N", "N", "N", "N", "N", "Ga", "Ga", "Ga", "Ga", "Ga", "Ga", "Ga", "N", "N", "N", "N", "N", "N", "N", "Ga", "Ga", "Ga", "Ga", "Ga", "Ga", "Ga", "N", "N", "N", "N", "N", "N", "N", "Ga", "Ga", "Ga", "Ga", "Ga", "Ga", "Ga", "Ga", "N", "N", "N", "N", "Ga", "Ga", "Ga", "Ga", "N", "N", "Ga", "Ga", "N", "N", "N", "Zr", "Zr", "Zr", "Ge", "Ge", "N", "Zr", "Zr", "N", "Ge", "Zr", "Ge", "Ge", "Zr", "Zr", "Zr", "Zr", "Ge", "Ge", "Ge", "Zr", "Zr", "Zr", "Zr", "Zr"], "cartesian_positions_angstrom": [[-2.917, 3.912, -15.411], [-6.292, 3.332, -15.418], [-3.52, -1.745, -15.413], [-4.189, 1.281, -15.369], [-6.338, -2.549, -15.392], [-2.205, 6.765, -15.374], [-4.778, 4.596, -14.105], [-1.59, 0.915, -14.024], [-6.373, 0.001, -13.215], [-4.507, 2.69, -12.819], [-4.979, -2.964, -12.821], [-3.261, 5.794, -12.818], [-1.551, 3.259, -12.611], [-3.635, -0.225, -12.609], [-7.549, 2.484, -12.601], [-6.372, 0.001, -10.802], [-4.791, -2.793, -10.714], [-4.744, 2.767, -10.712], [-3.207, 5.55, -10.711], [-1.602, 2.809, -10.655], [-3.218, -0.037, -10.652], [-7.919, 2.748, -10.648], [-1.571, 4.663, -10.055], [-6.33, 1.795, -10.051], [-4.84, -0.934, -10.054], [-3.164, 1.827, -10.044], [-6.393, -3.692, -10.042], [-1.588, -0.896, -10.04], [-4.779, 4.603, -10.029], [-4.78, 4.603, -8.106], [-1.592, 4.618, -8.106], [-3.181, 1.837, -8.105], [-6.38, -3.682, -8.104], [-4.794, -0.927, -8.105], [-6.36, 1.834, -8.103], [-1.589, -0.914, -8.102], [-1.593, 2.772, -7.459], [-7.959, 2.76, -7.458], [-3.193, -0.005, -7.459], [-3.184, 5.529, -7.455], [-4.786, -2.761, -7.455], [-4.775, 2.758, -7.455], [-6.374, 0.001, -7.441], [-4.782, -2.763, -5.512], [-6.376, 0.0, -5.503], [-3.189, -0.001, -5.514], [-4.78, 2.762, -5.512], [0.003, -0.0, -5.514], [-1.593, 2.764, -5.514], [-3.188, 5.524, -5.513], [-6.376, -3.681, -4.866], [-1.594, 4.603, -4.863], [-4.78, -0.922, -4.863], [-6.374, 1.843, -4.863], [-1.592, -0.918, -4.866], [-3.186, 1.841, -4.866], [-4.781, 4.603, -4.864], [-6.377, -3.682, -2.917], [-1.594, 4.602, -2.917], [-4.783, -0.92, -2.917], [-6.377, 1.841, -2.917], [-1.594, -0.92, -2.917], [-3.188, 1.841, -2.917], [-4.783, 4.602, -2.917], [-4.783, -2.761, -2.277], [-6.377, 0.0, -2.277], [-3.188, 0.0, -2.277], [-4.783, 2.761, -2.277], [0.0, 0.0, -2.277], [-1.594, 2.761, -2.277], [-3.188, 5.522, -2.277], [-4.783, -2.761, -0.32], [-6.377, 0.0, -0.32], [-3.188, 0.0, -0.32], [-4.783, 2.761, -0.32], [0.0, 0.0, -0.32], [-1.594, 2.761, -0.32], [-3.188, 5.522, -0.32], [-6.377, -3.682, 0.32], [-1.594, 4.602, 0.32], [-4.783, -0.92, 0.32], [-6.377, 1.841, 0.32], [-1.594, -0.92, 0.32], [-3.188, 1.841, 0.32], [-4.783, 4.602, 0.32], [-6.377, -3.682, 2.277], [-1.594, 4.602, 2.277], [-4.783, -0.92, 2.277], [-6.377, 1.841, 2.277], [-1.594, -0.92, 2.277], [-3.188, 1.841, 2.277], [-4.783, 4.602, 2.277], [-4.783, -2.761, 2.917], [-6.377, 0.0, 2.917], [-3.188, 0.0, 2.917], [-4.783, 2.761, 2.917], [0.0, 0.0, 2.917], [-1.594, 2.761, 2.917], [-3.188, 5.522, 2.917], [-4.792, -2.769, 4.898], [-6.384, -0.007, 4.867], [-3.193, 0.017, 4.869], [-4.778, 2.765, 4.897], [-0.001, 0.012, 4.89], [-1.587, 2.736, 4.883], [-3.19, 5.525, 4.883], [-6.383, -3.681, 5.554], [-1.597, 4.572, 5.475], [-4.776, -0.914, 5.471], [-6.38, 1.834, 5.471], [-1.606, -0.904, 5.478], [-3.181, 1.846, 5.535], [-4.784, 4.611, 5.505], [-3.222, 0.016, 8.162], [-1.602, 4.535, 7.414], [-4.779, -0.907, 7.414], [-3.193, 1.867, 7.515], [-1.624, -0.884, 7.432], [-1.628, 2.76, 8.331], [-4.819, 2.775, 8.116], [-6.41, -0.06, 8.006], [-3.112, 5.561, 7.994], [-6.392, 1.804, 7.438], [-4.763, 4.642, 7.521], [0.001, -0.062, 8.096], [-4.774, -2.699, 8.128], [-6.373, -3.696, 7.594], [-6.472, -0.158, 9.957], [-2.947, 5.672, 9.944], [-5.882, 1.812, 10.591], [-4.758, 4.708, 10.47], [-6.206, -3.871, 10.449], [-0.842, -0.884, 10.541], [-4.887, -1.13, 10.547], [-3.718, 2.88, 11.065], [-1.656, 4.261, 11.053], [-2.923, 0.907, 11.277], [-6.213, 3.794, 11.949], [-1.182, 2.172, 13.08], [-4.325, 3.204, 13.151], [-5.431, 0.553, 13.138], [-3.607, 5.968, 13.114], [-7.642, 2.482, 13.116], [-4.859, -2.47, 13.092], [-2.886, 0.185, 14.358], [-1.324, 4.739, 14.311], [-3.023, 2.789, 15.798], [-2.157, 7.198, 15.794], [-5.124, -1.276, 15.783], [-4.433, 5.284, 15.839], [-5.688, 1.65, 15.846], [-0.192, 1.779, 15.792], [-2.896, 0.143, 17.119], [-1.3, 4.742, 17.248]]}, "structure_relaxed_in_r2scan": {"lattice_angstrom": [[-1.594, 8.284, 0.0], [-6.377, -5.523, 0.0], [-1.276, -0.753, 33.884]], "species": ["Zr", "Zr", "Zr", "Ge", "Ge", "Ge", "N", "Zr", "Zr", "Zr", "Zr", "Zr", "Ge", "Ge", "Ge", "N", "N", "N", "N", "N", "N", "N", "Ga", "Ga", "Ga", "Ga", "Ga", "Ga", "Ga", "N", "N", "N", "N", "N", "N", "N", "Ga", "Ga", "Ga", "Ga", "Ga", "Ga", "Ga", "N", "N", "N", "N", "N", "N", "N", "Ga", "Ga", "Ga", "Ga", "Ga", "Ga", "Ga", "N", "N", "N", "N", "N", "N", "N", "Ga", "Ga", "Ga", "Ga", "Ga", "Ga", "Ga", "N", "N", "N", "N", "N", "N", "N", "Ga", "Ga", "Ga", "Ga", "Ga", "Ga", "Ga", "N", "N", "N", "N", "N", "N", "N", "Ga", "Ga", "Ga", "Ga", "Ga", "Ga", "Ga", "N", "N", "N", "N", "N", "N", "N", "Ga", "Ga", "Ga", "Ga", "Ga", "Ga", "Ga", "Ga", "N", "N", "N", "N", "Ga", "Ga", "Ga", "Ga", "N", "N", "Ga", "Ga", "N", "N", "N", "Zr", "Zr", "Zr", "Ge", "Ge", "N", "Zr", "Zr", "N", "Ge", "Zr", "Ge", "Ge", "Zr", "Zr", "Zr", "Zr", "Ge", "Ge", "Ge", "Zr", "Zr", "Zr", "Zr", "Zr"], "cartesian_positions_angstrom": [[-2.886, 3.909, -15.367], [-6.357, 3.273, -15.371], [-3.538, -1.663, -15.371], [-4.188, 1.299, -15.359], [-6.347, -2.541, -15.393], [-2.217, 6.756, -15.37], [-4.779, 4.605, -13.983], [-1.586, 0.917, -14.04], [-6.378, -0.008, -13.354], [-4.452, 2.656, -12.821], [-5.024, -2.986, -12.826], [-3.252, 5.875, -12.816], [-1.471, 3.236, -12.637], [-3.657, -0.132, -12.636], [-7.616, 2.413, -12.632], [-6.373, -0.002, -10.753], [-4.791, -2.788, -10.721], [-4.745, 2.764, -10.718], [-3.199, 5.548, -10.718], [-1.609, 2.815, -10.647], [-3.22, -0.046, -10.642], [-7.905, 2.752, -10.642], [-1.565, 4.664, -10.052], [-6.327, 1.786, -10.052], [-4.845, -0.932, -10.052], [-3.162, 1.819, -10.052], [-6.398, -3.688, -10.053], [-1.58, -0.891, -10.051], [-4.778, 4.603, -10.051], [-4.779, 4.602, -8.108], [-1.594, 4.618, -8.087], [-3.181, 1.834, -8.102], [-6.379, -3.681, -8.102], [-4.791, -0.932, -8.087], [-6.356, 1.835, -8.087], [-1.586, -0.915, -8.102], [-1.593, 2.771, -7.465], [-7.956, 2.758, -7.466], [-3.192, -0.008, -7.466], [-3.185, 5.529, -7.459], [-4.784, -2.766, -7.459], [-4.772, 2.758, -7.46], [-6.373, -0.001, -7.444], [-4.78, -2.766, -5.508], [-6.375, -0.0, -5.496], [-3.187, -0.001, -5.511], [-4.777, 2.763, -5.508], [0.004, -0.0, -5.511], [-1.592, 2.762, -5.511], [-3.19, 5.524, -5.508], [-6.376, -3.683, -4.87], [-1.594, 4.602, -4.869], [-4.78, -0.923, -4.869], [-6.373, 1.842, -4.869], [-1.592, -0.919, -4.871], [-3.185, 1.84, -4.87], [-4.781, 4.602, -4.868], [-6.377, -3.682, -2.917], [-1.594, 4.602, -2.917], [-4.783, -0.92, -2.917], [-6.377, 1.841, -2.917], [-1.594, -0.92, -2.917], [-3.188, 1.841, -2.917], [-4.783, 4.602, -2.917], [-4.783, -2.761, -2.277], [-6.377, 0.0, -2.277], [-3.188, 0.0, -2.277], [-4.783, 2.761, -2.277], [0.0, 0.0, -2.277], [-1.594, 2.761, -2.277], [-3.188, 5.522, -2.277], [-4.783, -2.761, -0.32], [-6.377, 0.0, -0.32], [-3.188, 0.0, -0.32], [-4.783, 2.761, -0.32], [0.0, 0.0, -0.32], [-1.594, 2.761, -0.32], [-3.188, 5.522, -0.32], [-6.377, -3.682, 0.32], [-1.594, 4.602, 0.32], [-4.783, -0.92, 0.32], [-6.377, 1.841, 0.32], [-1.594, -0.92, 0.32], [-3.188, 1.841, 0.32], [-4.783, 4.602, 0.32], [-6.377, -3.682, 2.277], [-1.594, 4.602, 2.277], [-4.783, -0.92, 2.277], [-6.377, 1.841, 2.277], [-1.594, -0.92, 2.277], [-3.188, 1.841, 2.277], [-4.783, 4.602, 2.277], [-4.783, -2.761, 2.917], [-6.377, 0.0, 2.917], [-3.188, 0.0, 2.917], [-4.783, 2.761, 2.917], [0.0, 0.0, 2.917], [-1.594, 2.761, 2.917], [-3.188, 5.522, 2.917], [-4.793, -2.769, 4.889], [-6.376, -0.011, 4.856], [-3.195, 0.019, 4.862], [-4.778, 2.764, 4.879], [-0.002, 0.013, 4.881], [-1.591, 2.736, 4.878], [-3.188, 5.529, 4.865], [-6.383, -3.681, 5.56], [-1.594, 4.576, 5.476], [-4.769, -0.917, 5.498], [-6.378, 1.832, 5.475], [-1.612, -0.901, 5.489], [-3.189, 1.846, 5.56], [-4.78, 4.608, 5.5], [-3.213, 0.039, 8.254], [-1.596, 4.553, 7.402], [-4.762, -0.914, 7.432], [-3.211, 1.876, 7.524], [-1.635, -0.882, 7.426], [-1.636, 2.779, 8.322], [-4.848, 2.797, 8.138], [-6.393, -0.065, 8.004], [-3.114, 5.569, 7.984], [-6.397, 1.795, 7.417], [-4.749, 4.64, 7.473], [-0.006, -0.076, 8.093], [-4.742, -2.719, 8.147], [-6.372, -3.696, 7.601], [-6.461, -0.162, 9.942], [-2.944, 5.67, 9.94], [-5.809, 1.784, 10.586], [-4.694, 4.659, 10.471], [-6.198, -3.892, 10.409], [-0.783, -0.908, 10.557], [-4.944, -1.108, 10.636], [-3.705, 2.821, 11.06], [-1.634, 4.247, 11.078], [-2.965, 0.824, 11.349], [-6.238, 3.815, 11.891], [-1.191, 2.161, 13.077], [-4.266, 3.196, 13.166], [-5.401, 0.567, 13.162], [-3.6, 5.964, 13.078], [-7.607, 2.472, 13.075], [-4.847, -2.494, 13.092], [-2.852, 0.173, 14.362], [-1.302, 4.732, 14.28], [-2.986, 2.806, 15.813], [-2.123, 7.215, 15.775], [-5.12, -1.272, 15.767], [-4.43, 5.29, 15.826], [-5.652, 1.689, 15.849], [-0.13, 1.772, 15.77], [-2.879, 0.149, 17.101], [-1.266, 4.782, 17.224]]}}], "notes_on_the_results": {"notes": ["in cell 1 the two interfaces together hold much more N than the semiconductor's formula gives, as the search could add and remove atoms; a real contact with less N to draw on could have another barrier", "the search could add or remove atoms at the chemical potentials given, as if from a reservoir, and the interface energy includes what that gained; had the two crystals been their only source, with pure elements left over, the same cells would give 1.01 J/m², or less if those elements reacted in turn"]}, "run_times": ["structure search with the learned potential PET-MAD (154 atoms): 833 s on 16 vCPUs (AMD EPYC).", "r²SCAN relaxation in our DFT code (154 atoms): 218 s on 16 vCPUs (AMD EPYC).", "r²SCAN single point in our DFT code (154 atoms): 617 s on 16 vCPUs (AMD EPYC)."]}